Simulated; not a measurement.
{"material": "amorphous La₀.₈Ga₀.₂O₁.₅ on GaN", "family": "amorphous insulators on GaN and silicon carbide", "design": {"channel": "GaN", "host": "La", "guest": "Ga", "share": 0.2, "nitrogen": 0}, "what": "one periodic stack of amorphous La₀.₈Ga₀.₂O₁.₅ and GaN(0001), with two interfaces", "formula": "Ga128La32H18N120O69", "method": "Quenched from the melt with the learned potential PET-MAD, and partly relaxed in r²SCAN with the channel's inner planes held. The barriers use this stack's line-up, HSE06 edges for the channel, and dielectric-dependent PBE0 edges for the vibrating glass. The channel is two mirrored halves, whose backs are capped with hydrogen and face each other across a gap.", "check_against_measurements": {"summary": "Barriers for holes were compared with 18 photoemission values from three groups, mostly of simple oxides on GaN. A change of insulator within one group's values was 0.63 eV off, against 1.03 eV for predicting no change, but among the metal oxides alone it was hardly better than predicting no change. Barriers for electrons failed the same check (1.6 eV off, no better than no change), and oxynitrides, the interface's own dipole and the other properties are unchecked.", "properties": {"barrier for holes": {"bar": "missed, with an error in a change of 0.63 eV, where 0.5 was allowed and predicting no change gives 1.03", "least_change_taken_as_resolved": "0.65 eV"}}, "failed": {"barrier for electrons": "an error in a change of 1.63 eV, against a bar of 0.50 and 1.60 for predicting no change"}}, "known_limit": "Against 12 measured cases on GaN and SiC, ten of this method's conduction edges were within about 0.8 eV, as often high as low. MgO's was about 3 eV too low, and that of an oxide of Al and Ti 1.5 eV too high. So a change in the barrier for electrons between insulators was no better than predicting none.", "caveats": ["By our own rule, a cell is partly crystallised if its cations' strongest Bragg peak is over half a perfect crystal's. Glassy ones have 0.15 to 0.4 of it, and some lie between.", "The hybrid's gaps of these glasses can miss those of real films by about 2 eV either way. Silica's is 9.9 eV against a measured 8.9 (Afanas'ev and Stesmans, 2000), and MgO's barriers on GaN are 2.3 eV for holes and 0.1 for electrons, against a measured 1.2 and 2.8 (Supardan and colleagues, 2019)."], "against_photoemission": "This very pair wasn't compared. In the check's La₂O₃ on GaN, the barrier for holes is 0.97 eV below one group's measured value. This design may miss by another amount.", "quench_ps": 13.8, "partly_crystallised": false, "strongest_bragg_peak_of_the_cations": 0.221, "barriers_ev": {"electrons": 1.3, "holes": 0.715}, "r2scan_gap_at_one_k_point_ev": 2.292, "largest_force_left_ev_angstrom": 0.06, "structure_from_learned_potential": {"lattice_angstrom": [[9.567, 5.524, 0.0], [-9.567, 5.524, 0.0], [0.0, 0.0, 47.376]], "sites_fractional": [["Ga", 0.9991, 0.4998, 0.5932], ["Ga", 0.1656, 0.8338, 0.5844], ["Ga", 0.9935, 0.9967, 0.5909], ["Ga", 0.1627, 0.329, 0.592], ["Ga", 0.3345, 0.6715, 0.5933], ["Ga", 0.3327, 0.1661, 0.5905], ["Ga", 0.4963, 0.4971, 0.5939], ["Ga", 0.6653, 0.8391, 0.5939], ["Ga", 0.5028, 0.0057, 0.5931], ["Ga", 0.6667, 0.3346, 0.5886], ["Ga", 0.834, 0.6625, 0.595], ["Ga", 0.8324, 0.1664, 0.5901], ["N", 0.1648, 0.6654, 0.579], ["N", 0.3334, 0.0001, 0.5779], ["N", 0.1638, 0.1635, 0.5781], ["N", 0.3308, 0.5004, 0.5802], ["N", 0.4993, 0.8366, 0.5792], ["N", 0.4977, 0.334, 0.5782], ["N", 0.6658, 0.6676, 0.5813], ["N", 0.8302, 0.9991, 0.5779], ["N", 0.6663, 0.1668, 0.5773], ["N", 0.8362, 0.5025, 0.5781], ["N", 0.9964, 0.8306, 0.5787], ["N", 0.0006, 0.3352, 0.5785], ["Ga", 0.1665, 0.6642, 0.5368], ["Ga", 0.3355, 0.0016, 0.5363], ["Ga", 0.1662, 0.1666, 0.5371], ["Ga", 0.3334, 0.5, 0.5381], ["Ga", 0.5005, 0.834, 0.5379], ["Ga", 0.4998, 0.3343, 0.5369], ["Ga", 0.6665, 0.6669, 0.5388], ["Ga", 0.8321, 0.9994, 0.5369], ["Ga", 0.6665, 0.1662, 0.5366], ["Ga", 0.8346, 0.5013, 0.5373], ["Ga", 0.9973, 0.8325, 0.5366], ["Ga", 0.0003, 0.3337, 0.5373], ["N", 0.0, 0.5, 0.5239], ["N", 0.1667, 0.8333, 0.5239], ["N", 0.0, 0.0, 0.5239], ["N", 0.1667, 0.3333, 0.5239], ["N", 0.3333, 0.6667, 0.5239], ["N", 0.3333, 0.1667, 0.5239], ["N", 0.5, 0.5, 0.5239], ["N", 0.6667, 0.8333, 0.5239], ["N", 0.5, 0.0, 0.5239], ["N", 0.6667, 0.3333, 0.5239], ["N", 0.8333, 0.6667, 0.5239], ["N", 0.8333, 0.1667, 0.5239], ["Ga", 0.0, 0.5, 0.4826], ["Ga", 0.1667, 0.8333, 0.4826], ["Ga", 0.0, 0.0, 0.4826], ["Ga", 0.1667, 0.3333, 0.4826], ["Ga", 0.3333, 0.6667, 0.4826], ["Ga", 0.3333, 0.1667, 0.4826], ["Ga", 0.5, 0.5, 0.4826], ["Ga", 0.6667, 0.8333, 0.4826], ["Ga", 0.5, 0.0, 0.4826], ["Ga", 0.6667, 0.3333, 0.4826], ["Ga", 0.8333, 0.6667, 0.4826], ["Ga", 0.8333, 0.1667, 0.4826], ["N", 0.1667, 0.6667, 0.4691], ["N", 0.3333, 1.0, 0.4691], ["N", 0.1667, 0.1667, 0.4691], ["N", 0.3333, 0.5, 0.4691], ["N", 0.5, 0.8333, 0.4691], ["N", 0.5, 0.3333, 0.4691], ["N", 0.6667, 0.6667, 0.4691], ["N", 0.8333, 1.0, 0.4691], ["N", 0.6667, 0.1667, 0.4691], ["N", 0.8333, 0.5, 0.4691], ["N", 0.0, 0.8333, 0.4691], ["N", 1.0, 0.3333, 0.4691], ["Ga", 0.1667, 0.6667, 0.4278], ["Ga", 0.3333, 1.0, 0.4278], ["Ga", 0.1667, 0.1667, 0.4278], ["Ga", 0.3333, 0.5, 0.4278], ["Ga", 0.5, 0.8333, 0.4278], ["Ga", 0.5, 0.3333, 0.4278], ["Ga", 0.6667, 0.6667, 0.4278], ["Ga", 0.8333, 1.0, 0.4278], ["Ga", 0.6667, 0.1667, 0.4278], ["Ga", 0.8333, 0.5, 0.4278], ["Ga", 0.0, 0.8333, 0.4278], ["Ga", 1.0, 0.3333, 0.4278], ["N", 0.0, 0.5, 0.4143], ["N", 0.1667, 0.8333, 0.4143], ["N", 0.0, 0.0, 0.4143], ["N", 0.1667, 0.3333, 0.4143], ["N", 0.3333, 0.6667, 0.4143], ["N", 0.3333, 0.1667, 0.4143], ["N", 0.5, 0.5, 0.4143], ["N", 0.6667, 0.8333, 0.4143], ["N", 0.5, 0.0, 0.4143], ["N", 0.6667, 0.3333, 0.4143], ["N", 0.8333, 0.6667, 0.4143], ["N", 0.8333, 0.1667, 0.4143], ["Ga", 0.0, 0.5, 0.373], ["Ga", 0.1667, 0.8333, 0.373], ["Ga", 0.0, 0.0, 0.373], ["Ga", 0.1667, 0.3333, 0.373], ["Ga", 0.3333, 0.6667, 0.373], ["Ga", 0.3333, 0.1667, 0.373], ["Ga", 0.5, 0.5, 0.373], ["Ga", 0.6667, 0.8333, 0.373], ["Ga", 0.5, 0.0, 0.373], ["Ga", 0.6667, 0.3333, 0.373], ["Ga", 0.8333, 0.6667, 0.373], ["Ga", 0.8333, 0.1667, 0.373], ["N", 0.1667, 0.6667, 0.3594], ["N", 0.3333, 1.0, 0.3594], ["N", 0.1667, 0.1667, 0.3594], ["N", 0.3333, 0.5, 0.3594], ["N", 0.5, 0.8333, 0.3594], ["N", 0.5, 0.3333, 0.3594], ["N", 0.6667, 0.6667, 0.3594], ["N", 0.8333, 1.0, 0.3594], ["N", 0.6667, 0.1667, 0.3594], ["N", 0.8333, 0.5, 0.3594], ["N", 0.0, 0.8333, 0.3594], ["N", 1.0, 0.3333, 0.3594], ["H", 0.3333, 1.0, 0.3379], ["H", 0.1667, 0.1667, 0.3379], ["H", 0.3333, 0.5, 0.3379], ["H", 0.5, 0.8333, 0.3379], ["H", 0.6667, 0.6667, 0.3379], ["H", 0.6667, 0.1667, 0.3379], ["H", 0.8333, 0.5, 0.3379], ["H", 0.0, 0.8333, 0.3379], ["H", 1.0, 0.3333, 0.3379], ["Ga", 0.0001, 0.501, 0.0005], ["Ga", 0.1755, 0.8354, 0.9995], ["Ga", 0.9955, 0.998, 0.0078], ["Ga", 0.1659, 0.3368, 0.0116], ["Ga", 0.3317, 0.6649, 0.9993], ["Ga", 0.3302, 0.162, 0.0004], ["Ga", 0.4983, 0.4917, 0.9968], ["Ga", 0.6659, 0.8267, 0.9982], ["Ga", 0.5087, 0.0045, 0.9979], ["Ga", 0.6699, 0.3333, 0.9986], ["Ga", 0.8335, 0.6647, 0.9966], ["Ga", 0.8456, 0.1689, 0.9996], ["N", 0.1672, 0.6659, 0.0138], ["N", 0.3401, 0.0015, 0.0135], ["N", 0.1639, 0.1661, 0.0152], ["N", 0.3375, 0.501, 0.0137], ["N", 0.5004, 0.8318, 0.0119], ["N", 0.4984, 0.3284, 0.0129], ["N", 0.665, 0.6597, 0.012], ["N", 0.828, 0.9944, 0.0148], ["N", 0.6764, 0.1685, 0.0124], ["N", 0.8345, 0.502, 0.013], ["N", 0.0031, 0.8333, 0.0123], ["N", 0.9998, 0.3369, 0.016], ["Ga", 0.1669, 0.6663, 0.0547], ["Ga", 0.335, 0.9999, 0.0545], ["Ga", 0.168, 0.1653, 0.0573], ["Ga", 0.3385, 0.5044, 0.0558], ["Ga", 0.5006, 0.8341, 0.0538], ["Ga", 0.5007, 0.3336, 0.0541], ["Ga", 0.6669, 0.6657, 0.0535], ["Ga", 0.8301, 0.999, 0.0559], ["Ga", 0.6672, 0.167, 0.054], ["Ga", 0.8327, 0.5002, 0.0542], ["Ga", 0.9999, 0.83, 0.055], ["Ga", 0.9965, 0.3337, 0.0569], ["N", 0.0, 0.5, 0.0683], ["N", 0.1667, 0.8333, 0.0683], ["N", 0.0, 0.0, 0.0683], ["N", 0.1667, 0.3333, 0.0683], ["N", 0.3333, 0.6667, 0.0683], ["N", 0.3333, 0.1667, 0.0683], ["N", 0.5, 0.5, 0.0683], ["N", 0.6667, 0.8333, 0.0683], ["N", 0.5, 0.0, 0.0683], ["N", 0.6667, 0.3333, 0.0683], ["N", 0.8333, 0.6667, 0.0683], ["N", 0.8333, 0.1667, 0.0683], ["Ga", 0.0, 0.5, 0.1096], ["Ga", 0.1667, 0.8333, 0.1096], ["Ga", 0.0, 0.0, 0.1096], ["Ga", 0.1667, 0.3333, 0.1096], ["Ga", 0.3333, 0.6667, 0.1096], ["Ga", 0.3333, 0.1667, 0.1096], ["Ga", 0.5, 0.5, 0.1096], ["Ga", 0.6667, 0.8333, 0.1096], ["Ga", 0.5, 0.0, 0.1096], ["Ga", 0.6667, 0.3333, 0.1096], ["Ga", 0.8333, 0.6667, 0.1096], ["Ga", 0.8333, 0.1667, 0.1096], ["N", 0.1667, 0.6667, 0.1232], ["N", 0.3333, 1.0, 0.1232], ["N", 0.1667, 0.1667, 0.1232], ["N", 0.3333, 0.5, 0.1232], ["N", 0.5, 0.8333, 0.1232], ["N", 0.5, 0.3333, 0.1232], ["N", 0.6667, 0.6667, 0.1232], ["N", 0.8333, 1.0, 0.1232], ["N", 0.6667, 0.1667, 0.1232], ["N", 0.8333, 0.5, 0.1232], ["N", 0.0, 0.8333, 0.1232], ["N", 1.0, 0.3333, 0.1232], ["Ga", 0.1667, 0.6667, 0.1645], ["Ga", 0.3333, 1.0, 0.1645], ["Ga", 0.1667, 0.1667, 0.1645], ["Ga", 0.3333, 0.5, 0.1645], ["Ga", 0.5, 0.8333, 0.1645], ["Ga", 0.5, 0.3333, 0.1645], ["Ga", 0.6667, 0.6667, 0.1645], ["Ga", 0.8333, 1.0, 0.1645], ["Ga", 0.6667, 0.1667, 0.1645], ["Ga", 0.8333, 0.5, 0.1645], ["Ga", 0.0, 0.8333, 0.1645], ["Ga", 1.0, 0.3333, 0.1645], ["N", 0.0, 0.5, 0.178], ["N", 0.1667, 0.8333, 0.178], ["N", 0.0, 0.0, 0.178], ["N", 0.1667, 0.3333, 0.178], ["N", 0.3333, 0.6667, 0.178], ["N", 0.3333, 0.1667, 0.178], ["N", 0.5, 0.5, 0.178], ["N", 0.6667, 0.8333, 0.178], ["N", 0.5, 0.0, 0.178], ["N", 0.6667, 0.3333, 0.178], ["N", 0.8333, 0.6667, 0.178], ["N", 0.8333, 0.1667, 0.178], ["Ga", 0.0, 0.5, 0.2193], ["Ga", 0.1667, 0.8333, 0.2193], ["Ga", 0.0, 0.0, 0.2193], ["Ga", 0.1667, 0.3333, 0.2193], ["Ga", 0.3333, 0.6667, 0.2193], ["Ga", 0.3333, 0.1667, 0.2193], ["Ga", 0.5, 0.5, 0.2193], ["Ga", 0.6667, 0.8333, 0.2193], ["Ga", 0.5, 0.0, 0.2193], ["Ga", 0.6667, 0.3333, 0.2193], ["Ga", 0.8333, 0.6667, 0.2193], ["Ga", 0.8333, 0.1667, 0.2193], ["N", 0.1667, 0.6667, 0.2328], ["N", 0.3333, 1.0, 0.2328], ["N", 0.1667, 0.1667, 0.2328], ["N", 0.3333, 0.5, 0.2328], ["N", 0.5, 0.8333, 0.2328], ["N", 0.5, 0.3333, 0.2328], ["N", 0.6667, 0.6667, 0.2328], ["N", 0.8333, 1.0, 0.2328], ["N", 0.6667, 0.1667, 0.2328], ["N", 0.8333, 0.5, 0.2328], ["N", 0.0, 0.8333, 0.2328], ["N", 1.0, 0.3333, 0.2328], ["H", 0.3333, 1.0, 0.2543], ["H", 0.1667, 0.1667, 0.2543], ["H", 0.3333, 0.5, 0.2543], ["H", 0.5, 0.8333, 0.2543], ["H", 0.6667, 0.6667, 0.2543], ["H", 0.6667, 0.1667, 0.2543], ["H", 0.8333, 0.5, 0.2543], ["H", 0.0, 0.8333, 0.2543], ["H", 1.0, 0.3333, 0.2543], ["O", 0.4373, 0.1816, 0.7037], ["O", 0.1948, 0.8373, 0.9615], ["Ga", 0.2639, 0.1706, 0.7108], ["La", 0.2858, 0.4975, 0.661], ["O", 0.5598, 0.5715, 0.8685], ["La", 0.3038, 0.0283, 0.856], ["O", 0.4695, 0.4669, 0.9586], ["La", 0.9786, 0.0278, 0.8201], ["O", 0.132, 0.9836, 0.7271], ["O", 0.6181, 0.4052, 0.904], ["O", 0.3817, 0.2808, 0.8435], ["La", 0.1703, 0.8947, 0.7718], ["O", 0.9598, 0.3637, 0.7588], ["O", 0.6917, 0.7302, 0.7408], ["O", 0.3264, 0.6862, 0.6316], ["O", 0.9251, 0.1679, 0.9656], ["O", 0.9882, 0.9992, 0.6298], ["O", 0.6762, 0.3389, 0.6272], ["O", 0.9276, 0.862, 0.7816], ["La", 0.8048, 0.2151, 0.8622], ["O", 0.5754, 0.1428, 0.8411], ["O", 0.8839, 0.4647, 0.8664], ["O", 0.1592, 0.7819, 0.8513], ["O", 0.8815, 0.818, 0.693], ["O", 0.3135, 0.6422, 0.9605], ["Ga", 0.8207, 0.3248, 0.642], ["O", 0.8462, 0.17, 0.8122], ["La", 0.3015, 0.6644, 0.7984], ["La", 0.1301, 0.5808, 0.8706], ["La", 0.5863, 0.7878, 0.8599], ["O", 0.1737, 0.447, 0.9128], ["O", 0.048, 0.1643, 0.775], ["O", 0.0924, 0.6699, 0.7877], ["Ga", 0.079, 0.9036, 0.6911], ["O", 0.6727, 0.8633, 0.6329], ["O", 0.1675, 0.4103, 0.8062], ["O", 0.8426, 0.6599, 0.6334], ["La", 0.8435, 0.0436, 0.6647], ["La", 0.5127, 0.7863, 0.7304], ["O", 0.0551, 0.2341, 0.8623], ["O", 0.528, 0.4562, 0.7822], ["La", 0.9074, 0.9861, 0.7426], ["La", 0.6204, 0.402, 0.8548], ["O", 0.1321, 0.5093, 0.6946], ["La", 0.7523, 0.1975, 0.7223], ["Ga", 0.1502, 0.5538, 0.9402], ["O", 0.4959, 0.0309, 0.6307], ["O", 0.7022, 0.0032, 0.7527], ["La", 0.4673, 0.2143, 0.932], ["La", 0.3038, 0.2935, 0.7964], ["La", 0.5991, 0.0496, 0.7931], ["La", 0.6306, 0.6369, 0.9283], ["La", 0.9188, 0.7198, 0.8553], ["La", 0.1714, 0.2666, 0.9439], ["La", 0.5416, 0.3721, 0.7384], ["La", 0.5125, 0.2977, 0.6606], ["La", 0.1645, 0.3895, 0.7313], ["O", 0.6404, 0.9935, 0.692], ["La", 0.8301, 0.458, 0.9246], ["O", 0.9897, 0.4836, 0.6327], ["Ga", 0.9918, 0.0729, 0.884], ["O", 0.6488, 0.5185, 0.6941], ["O", 0.6839, 0.8284, 0.9601], ["O", 0.2081, 0.0488, 0.8079], ["O", 0.4731, 0.6952, 0.6852], ["O", 0.6569, 0.2673, 0.7605], ["O", 0.3225, 0.1599, 0.6296], ["O", 0.7994, 0.0082, 0.8792], ["O", 0.9957, 0.4714, 0.9621], ["O", 0.5304, 0.0216, 0.959], ["O", 0.0622, 0.975, 0.8646], ["Ga", 0.7761, 0.6632, 0.7171], ["O", 0.2762, 0.1453, 0.9633], ["O", 0.1214, 0.6688, 0.9149], ["O", 0.9435, 0.166, 0.7105], ["O", 0.7942, 0.8215, 0.8347], ["O", 0.6697, 0.3411, 0.9604], ["O", 0.8596, 0.6994, 0.9016], ["O", 0.2979, 0.2624, 0.9078], ["O", 0.5495, 0.8003, 0.9081], ["O", 0.7562, 0.2236, 0.9089], ["O", 0.7909, 0.3324, 0.6797], ["La", 0.3038, 0.4008, 0.8724], ["O", 0.3356, 0.6261, 0.8504], ["La", 0.8718, 0.5032, 0.7782], ["La", 0.9844, 0.5793, 0.6794], ["O", 0.8757, 0.5891, 0.7322], ["O", 0.1536, 0.2998, 0.6312], ["O", 0.3017, 0.3468, 0.6952], ["O", 0.8306, 0.1754, 0.6293], ["La", 0.0469, 0.8515, 0.9304], ["Ga", 0.9965, 0.2878, 0.7901], ["Ga", 0.1582, 0.1409, 0.6416], ["O", 0.4883, 0.4835, 0.6336], ["O", 0.3839, 0.8923, 0.7726], ["O", 0.7746, 0.5597, 0.8182], ["O", 0.5526, 0.8099, 0.8071], ["O", 0.1349, 0.0828, 0.6785], ["La", 0.7568, 0.0327, 0.9317], ["O", 0.8478, 0.6748, 0.9579], ["La", 0.6731, 0.678, 0.6555], ["O", 0.9998, 0.0503, 0.9221], ["La", 0.4256, 0.8755, 0.6633], ["La", 0.6827, 0.6926, 0.7939], ["La", 0.382, 0.8468, 0.9298], ["O", 0.3038, 0.2533, 0.7476], ["O", 0.164, 0.8114, 0.6789], ["O", 0.3388, 0.0007, 0.9033], ["O", 0.3419, 0.5911, 0.7538]]}, "structure_after_r2scan": {"lattice_angstrom": [[9.567, 5.524, 0.0], [-9.567, 5.524, 0.0], [0.0, 0.0, 47.376]], "sites_fractional": [["Ga", 0.9997, 0.5001, 0.5935], ["Ga", 0.1663, 0.8344, 0.5853], ["Ga", 0.9946, 0.9975, 0.5913], ["Ga", 0.1634, 0.3295, 0.5923], ["Ga", 0.3352, 0.6721, 0.5935], ["Ga", 0.3343, 0.1671, 0.5908], ["Ga", 0.4973, 0.498, 0.5942], ["Ga", 0.6662, 0.84, 0.5941], ["Ga", 0.5035, 0.0061, 0.5933], ["Ga", 0.6673, 0.335, 0.5891], ["Ga", 0.8349, 0.6631, 0.5951], ["Ga", 0.8332, 0.1668, 0.5906], ["N", 0.1653, 0.666, 0.579], ["N", 0.334, 0.0007, 0.5779], ["N", 0.1651, 0.1643, 0.5781], ["N", 0.3316, 0.5009, 0.5801], ["N", 0.5001, 0.8371, 0.5791], ["N", 0.499, 0.335, 0.5782], ["N", 0.6665, 0.6683, 0.5811], ["N", 0.8315, 0.0002, 0.578], ["N", 0.6675, 0.1676, 0.5774], ["N", 0.8369, 0.5027, 0.5781], ["N", 0.9975, 0.8317, 0.5787], ["N", 0.0013, 0.3354, 0.5786], ["Ga", 0.1664, 0.6644, 0.5371], ["Ga", 0.3354, 0.0016, 0.5366], ["Ga", 0.1663, 0.1667, 0.5373], ["Ga", 0.3335, 0.5001, 0.5384], ["Ga", 0.5006, 0.8341, 0.5381], ["Ga", 0.5, 0.3346, 0.5372], ["Ga", 0.6666, 0.667, 0.5391], ["Ga", 0.8322, 0.9996, 0.5373], ["Ga", 0.6667, 0.1663, 0.5369], ["Ga", 0.8346, 0.5013, 0.5375], ["Ga", 0.9975, 0.8326, 0.537], ["Ga", 0.0004, 0.3338, 0.5376], ["N", 0.0, 0.5, 0.5239], ["N", 0.1667, 0.8333, 0.5239], ["N", 0.0, 0.0, 0.5239], ["N", 0.1667, 0.3333, 0.5239], ["N", 0.3333, 0.6667, 0.5239], ["N", 0.3333, 0.1667, 0.5239], ["N", 0.5, 0.5, 0.5239], ["N", 0.6667, 0.8333, 0.5239], ["N", 0.5, 0.0, 0.5239], ["N", 0.6667, 0.3333, 0.5239], ["N", 0.8333, 0.6667, 0.5239], ["N", 0.8333, 0.1667, 0.5239], ["Ga", 0.0, 0.5, 0.4826], ["Ga", 0.1667, 0.8333, 0.4826], ["Ga", 0.0, 0.0, 0.4826], ["Ga", 0.1667, 0.3333, 0.4826], ["Ga", 0.3333, 0.6667, 0.4826], ["Ga", 0.3333, 0.1667, 0.4826], ["Ga", 0.5, 0.5, 0.4826], ["Ga", 0.6667, 0.8333, 0.4826], ["Ga", 0.5, 0.0, 0.4826], ["Ga", 0.6667, 0.3333, 0.4826], ["Ga", 0.8333, 0.6667, 0.4826], ["Ga", 0.8333, 0.1667, 0.4826], ["N", 0.1667, 0.6667, 0.4691], ["N", 0.3333, 1.0, 0.4691], ["N", 0.1667, 0.1667, 0.4691], ["N", 0.3333, 0.5, 0.4691], ["N", 0.5, 0.8333, 0.4691], ["N", 0.5, 0.3333, 0.4691], ["N", 0.6667, 0.6667, 0.4691], ["N", 0.8333, 1.0, 0.4691], ["N", 0.6667, 0.1667, 0.4691], ["N", 0.8333, 0.5, 0.4691], ["N", 0.0, 0.8333, 0.4691], ["N", 1.0, 0.3333, 0.4691], ["Ga", 0.1667, 0.6667, 0.4278], ["Ga", 0.3333, 1.0, 0.4278], ["Ga", 0.1667, 0.1667, 0.4278], ["Ga", 0.3333, 0.5, 0.4278], ["Ga", 0.5, 0.8333, 0.4278], ["Ga", 0.5, 0.3333, 0.4278], ["Ga", 0.6667, 0.6667, 0.4278], ["Ga", 0.8333, 1.0, 0.4278], ["Ga", 0.6667, 0.1667, 0.4278], ["Ga", 0.8333, 0.5, 0.4278], ["Ga", 0.0, 0.8333, 0.4278], ["Ga", 1.0, 0.3333, 0.4278], ["N", 0.0, 0.5, 0.4143], ["N", 0.1667, 0.8333, 0.4143], ["N", 0.0, 0.0, 0.4143], ["N", 0.1667, 0.3333, 0.4143], ["N", 0.3333, 0.6667, 0.4143], ["N", 0.3333, 0.1667, 0.4143], ["N", 0.5, 0.5, 0.4143], ["N", 0.6667, 0.8333, 0.4143], ["N", 0.5, 0.0, 0.4143], ["N", 0.6667, 0.3333, 0.4143], ["N", 0.8333, 0.6667, 0.4143], ["N", 0.8333, 0.1667, 0.4143], ["Ga", 0.0, 0.5, 0.373], ["Ga", 0.1667, 0.8333, 0.373], ["Ga", 0.0, 0.0, 0.373], ["Ga", 0.1667, 0.3333, 0.373], ["Ga", 0.3333, 0.6667, 0.373], ["Ga", 0.3333, 0.1667, 0.373], ["Ga", 0.5, 0.5, 0.373], ["Ga", 0.6667, 0.8333, 0.373], ["Ga", 0.5, 0.0, 0.373], ["Ga", 0.6667, 0.3333, 0.373], ["Ga", 0.8333, 0.6667, 0.373], ["Ga", 0.8333, 0.1667, 0.373], ["N", 0.1667, 0.6667, 0.3594], ["N", 0.3333, 1.0, 0.3594], ["N", 0.1667, 0.1667, 0.3594], ["N", 0.3333, 0.5, 0.3594], ["N", 0.5, 0.8333, 0.3594], ["N", 0.5, 0.3333, 0.3594], ["N", 0.6667, 0.6667, 0.3594], ["N", 0.8333, 1.0, 0.3594], ["N", 0.6667, 0.1667, 0.3594], ["N", 0.8333, 0.5, 0.3594], ["N", 0.0, 0.8333, 0.3594], ["N", 1.0, 0.3333, 0.3594], ["H", 0.3333, 1.0, 0.3379], ["H", 0.1667, 0.1667, 0.3379], ["H", 0.3333, 0.5, 0.3379], ["H", 0.5, 0.8333, 0.3379], ["H", 0.6667, 0.6667, 0.3379], ["H", 0.6667, 0.1667, 0.3379], ["H", 0.8333, 0.5, 0.3379], ["H", 0.0, 0.8333, 0.3379], ["H", 1.0, 0.3333, 0.3379], ["Ga", 1.0, 0.4992, 0.0002], ["Ga", 0.1729, 0.8375, 0.999], ["Ga", 0.9905, 0.0129, 0.0007], ["Ga", 0.1652, 0.3348, 0.0107], ["Ga", 0.3298, 0.6647, 0.9998], ["Ga", 0.3314, 0.1617, 0.0007], ["Ga", 0.4984, 0.4916, 0.997], ["Ga", 0.6649, 0.8248, 0.9992], ["Ga", 0.5092, 0.0038, 0.9978], ["Ga", 0.6714, 0.335, 0.9985], ["Ga", 0.8364, 0.6685, 0.9962], ["Ga", 0.8469, 0.163, 0.0019], ["N", 0.1649, 0.6663, 0.0137], ["N", 0.3411, 0.0009, 0.0135], ["N", 0.1658, 0.1664, 0.0151], ["N", 0.3365, 0.5008, 0.0137], ["N", 0.4989, 0.8308, 0.0121], ["N", 0.5, 0.3288, 0.0131], ["N", 0.665, 0.6578, 0.0122], ["N", 0.8215, 0.9888, 0.0167], ["N", 0.6776, 0.1691, 0.0122], ["N", 0.8364, 0.5037, 0.0128], ["N", 0.0027, 0.8435, 0.0106], ["N", 0.9995, 0.3359, 0.0163], ["Ga", 0.1663, 0.6667, 0.0545], ["Ga", 0.3349, 0.9996, 0.0544], ["Ga", 0.1667, 0.1638, 0.0563], ["Ga", 0.3377, 0.5036, 0.0555], ["Ga", 0.5008, 0.8342, 0.0537], ["Ga", 0.5007, 0.3335, 0.054], ["Ga", 0.6672, 0.6654, 0.0535], ["Ga", 0.8313, 0.9978, 0.0562], ["Ga", 0.6674, 0.167, 0.0538], ["Ga", 0.8332, 0.501, 0.0539], ["Ga", 0.9997, 0.8339, 0.0532], ["Ga", 0.9971, 0.334, 0.0569], ["N", 0.0, 0.5, 0.0683], ["N", 0.1667, 0.8333, 0.0683], ["N", 0.0, 0.0, 0.0683], ["N", 0.1667, 0.3333, 0.0683], ["N", 0.3333, 0.6667, 0.0683], ["N", 0.3333, 0.1667, 0.0683], ["N", 0.5, 0.5, 0.0683], ["N", 0.6667, 0.8333, 0.0683], ["N", 0.5, 0.0, 0.0683], ["N", 0.6667, 0.3333, 0.0683], ["N", 0.8333, 0.6667, 0.0683], ["N", 0.8333, 0.1667, 0.0683], ["Ga", 0.0, 0.5, 0.1096], ["Ga", 0.1667, 0.8333, 0.1096], ["Ga", 0.0, 0.0, 0.1096], ["Ga", 0.1667, 0.3333, 0.1096], ["Ga", 0.3333, 0.6667, 0.1096], ["Ga", 0.3333, 0.1667, 0.1096], ["Ga", 0.5, 0.5, 0.1096], ["Ga", 0.6667, 0.8333, 0.1096], ["Ga", 0.5, 0.0, 0.1096], ["Ga", 0.6667, 0.3333, 0.1096], ["Ga", 0.8333, 0.6667, 0.1096], ["Ga", 0.8333, 0.1667, 0.1096], ["N", 0.1667, 0.6667, 0.1232], ["N", 0.3333, 1.0, 0.1232], ["N", 0.1667, 0.1667, 0.1232], ["N", 0.3333, 0.5, 0.1232], ["N", 0.5, 0.8333, 0.1232], ["N", 0.5, 0.3333, 0.1232], ["N", 0.6667, 0.6667, 0.1232], ["N", 0.8333, 1.0, 0.1232], ["N", 0.6667, 0.1667, 0.1232], ["N", 0.8333, 0.5, 0.1232], ["N", 0.0, 0.8333, 0.1232], ["N", 1.0, 0.3333, 0.1232], ["Ga", 0.1667, 0.6667, 0.1645], ["Ga", 0.3333, 1.0, 0.1645], ["Ga", 0.1667, 0.1667, 0.1645], ["Ga", 0.3333, 0.5, 0.1645], ["Ga", 0.5, 0.8333, 0.1645], ["Ga", 0.5, 0.3333, 0.1645], ["Ga", 0.6667, 0.6667, 0.1645], ["Ga", 0.8333, 1.0, 0.1645], ["Ga", 0.6667, 0.1667, 0.1645], ["Ga", 0.8333, 0.5, 0.1645], ["Ga", 0.0, 0.8333, 0.1645], ["Ga", 1.0, 0.3333, 0.1645], ["N", 0.0, 0.5, 0.178], ["N", 0.1667, 0.8333, 0.178], ["N", 0.0, 0.0, 0.178], ["N", 0.1667, 0.3333, 0.178], ["N", 0.3333, 0.6667, 0.178], ["N", 0.3333, 0.1667, 0.178], ["N", 0.5, 0.5, 0.178], ["N", 0.6667, 0.8333, 0.178], ["N", 0.5, 0.0, 0.178], ["N", 0.6667, 0.3333, 0.178], ["N", 0.8333, 0.6667, 0.178], ["N", 0.8333, 0.1667, 0.178], ["Ga", 0.0, 0.5, 0.2193], ["Ga", 0.1667, 0.8333, 0.2193], ["Ga", 0.0, 0.0, 0.2193], ["Ga", 0.1667, 0.3333, 0.2193], ["Ga", 0.3333, 0.6667, 0.2193], ["Ga", 0.3333, 0.1667, 0.2193], ["Ga", 0.5, 0.5, 0.2193], ["Ga", 0.6667, 0.8333, 0.2193], ["Ga", 0.5, 0.0, 0.2193], ["Ga", 0.6667, 0.3333, 0.2193], ["Ga", 0.8333, 0.6667, 0.2193], ["Ga", 0.8333, 0.1667, 0.2193], ["N", 0.1667, 0.6667, 0.2328], ["N", 0.3333, 1.0, 0.2328], ["N", 0.1667, 0.1667, 0.2328], ["N", 0.3333, 0.5, 0.2328], ["N", 0.5, 0.8333, 0.2328], ["N", 0.5, 0.3333, 0.2328], ["N", 0.6667, 0.6667, 0.2328], ["N", 0.8333, 1.0, 0.2328], ["N", 0.6667, 0.1667, 0.2328], ["N", 0.8333, 0.5, 0.2328], ["N", 0.0, 0.8333, 0.2328], ["N", 1.0, 0.3333, 0.2328], ["H", 0.3333, 1.0, 0.2543], ["H", 0.1667, 0.1667, 0.2543], ["H", 0.3333, 0.5, 0.2543], ["H", 0.5, 0.8333, 0.2543], ["H", 0.6667, 0.6667, 0.2543], ["H", 0.6667, 0.1667, 0.2543], ["H", 0.8333, 0.5, 0.2543], ["H", 0.0, 0.8333, 0.2543], ["H", 1.0, 0.3333, 0.2543], ["O", 0.4414, 0.1852, 0.704], ["O", 0.1991, 0.8364, 0.9614], ["Ga", 0.2673, 0.1735, 0.7112], ["La", 0.288, 0.4977, 0.6616], ["O", 0.5667, 0.5717, 0.8711], ["La", 0.3096, 0.0306, 0.8557], ["O", 0.4704, 0.4686, 0.9587], ["La", 0.9805, 0.0277, 0.8209], ["O", 0.1364, 0.986, 0.7271], ["O", 0.6272, 0.3901, 0.9026], ["O", 0.3899, 0.2837, 0.8432], ["La", 0.1753, 0.9009, 0.7727], ["O", 0.9607, 0.361, 0.7591], ["O", 0.696, 0.7257, 0.7408], ["O", 0.3274, 0.6873, 0.6316], ["O", 0.9557, 0.1349, 0.9727], ["O", 0.9924, 0.0016, 0.6299], ["O", 0.6772, 0.3397, 0.6275], ["O", 0.9303, 0.8631, 0.7821], ["La", 0.814, 0.2163, 0.8638], ["O", 0.5837, 0.1473, 0.8424], ["O", 0.8931, 0.4625, 0.8669], ["O", 0.1695, 0.7823, 0.8496], ["O", 0.8848, 0.8248, 0.6928], ["O", 0.3141, 0.6402, 0.9612], ["Ga", 0.8219, 0.326, 0.6424], ["O", 0.8527, 0.174, 0.8137], ["La", 0.3077, 0.6733, 0.7993], ["La", 0.1398, 0.5845, 0.8704], ["La", 0.5951, 0.7879, 0.8608], ["O", 0.19, 0.4494, 0.9129], ["O", 0.0503, 0.1653, 0.7759], ["O", 0.0986, 0.674, 0.7864], ["Ga", 0.0827, 0.9068, 0.691], ["O", 0.6733, 0.8644, 0.6327], ["O", 0.1707, 0.4172, 0.8058], ["O", 0.8444, 0.6625, 0.6332], ["La", 0.8496, 0.0484, 0.6657], ["La", 0.5223, 0.7874, 0.73], ["O", 0.0665, 0.2318, 0.8617], ["O", 0.5273, 0.4596, 0.783], ["La", 0.9124, 0.9879, 0.7431], ["La", 0.628, 0.4007, 0.8535], ["O", 0.1349, 0.5092, 0.695], ["La", 0.7547, 0.1988, 0.7228], ["Ga", 0.1537, 0.5467, 0.9403], ["O", 0.4966, 0.0307, 0.6306], ["O", 0.7057, 0.0029, 0.7531], ["La", 0.4764, 0.2056, 0.9313], ["La", 0.3043, 0.2969, 0.7972], ["La", 0.6073, 0.0557, 0.7943], ["La", 0.6402, 0.6358, 0.9287], ["La", 0.9263, 0.718, 0.8548], ["La", 0.1941, 0.2726, 0.9438], ["La", 0.543, 0.3776, 0.7393], ["La", 0.5162, 0.3019, 0.6617], ["La", 0.1697, 0.3952, 0.7326], ["O", 0.6438, 0.993, 0.6922], ["La", 0.839, 0.4604, 0.9246], ["O", 0.9906, 0.484, 0.6326], ["Ga", 0.0038, 0.0748, 0.8844], ["O", 0.6527, 0.5197, 0.694], ["O", 0.6927, 0.8278, 0.9613], ["O", 0.2075, 0.0512, 0.8094], ["O", 0.4784, 0.6957, 0.6847], ["O", 0.6611, 0.2736, 0.7604], ["O", 0.3269, 0.1645, 0.6297], ["O", 0.811, 0.0093, 0.8799], ["O", 0.9998, 0.4555, 0.9624], ["O", 0.5366, 0.0189, 0.959], ["O", 0.0683, 0.9699, 0.866], ["Ga", 0.7833, 0.6662, 0.7161], ["O", 0.2879, 0.145, 0.9632], ["O", 0.1226, 0.6607, 0.9157], ["O", 0.9457, 0.1655, 0.7103], ["O", 0.7981, 0.8175, 0.8357], ["O", 0.6721, 0.342, 0.9604], ["O", 0.8676, 0.6956, 0.9015], ["O", 0.3095, 0.2581, 0.9075], ["O", 0.5667, 0.8085, 0.9096], ["O", 0.7845, 0.2249, 0.9119], ["O", 0.792, 0.3327, 0.68], ["La", 0.3151, 0.4039, 0.8728], ["O", 0.3463, 0.6268, 0.8515], ["La", 0.8801, 0.51, 0.7765], ["La", 0.9891, 0.5812, 0.6799], ["O", 0.891, 0.5991, 0.73], ["O", 0.1566, 0.3016, 0.6313], ["O", 0.3073, 0.3503, 0.6956], ["O", 0.8327, 0.1769, 0.6296], ["La", 0.062, 0.8549, 0.9283], ["Ga", 0.9996, 0.2894, 0.7909], ["Ga", 0.1621, 0.1431, 0.6418], ["O", 0.4903, 0.4872, 0.6337], ["O", 0.3868, 0.9048, 0.7775], ["O", 0.7831, 0.5602, 0.8172], ["O", 0.5604, 0.8155, 0.8082], ["O", 0.1407, 0.0864, 0.6786], ["La", 0.7725, 0.0276, 0.932], ["O", 0.8511, 0.6707, 0.9576], ["La", 0.6754, 0.6818, 0.6558], ["O", 0.0117, 0.0535, 0.9224], ["La", 0.4311, 0.8766, 0.6634], ["La", 0.6871, 0.6959, 0.7941], ["La", 0.3888, 0.8407, 0.9304], ["O", 0.3055, 0.2552, 0.748], ["O", 0.1675, 0.8143, 0.6787], ["O", 0.3359, 0.987, 0.9038], ["O", 0.346, 0.6016, 0.7539]]}, "definitions": "The barrier for holes is the channel's valence edge less the insulator's, and that for electrons is the insulator's conduction edge less the channel's. By our own rule, the glass's valence edge passes over one filled level for every 20 anions, which in oxides usually puts it 0.2 to 0.7 eV under the highest, and with nitrogen can put it further. Its conduction edge passes over up to as many empty levels that are spread over fewer than ten atoms.", "run_times": ["r²SCAN and HSE06 on the channel's crystal (4 atoms): 11 s on 16 vCPUs (Intel Xeon).", "melt, quench and vibrations of the glass with PET-MAD, 6 runs (100 atoms): 1,781 to 2,441 s each on 4 vCPUs (AMD EPYC).", "r²SCAN relaxation of the glass in the DFT code, 6 runs (100 atoms): 227 to 1,000 s each on 16 vCPUs (AMD EPYC, Intel Xeon).", "levels of the glass in the DFT code, once with HSE06 and twice with dielectric-dependent PBE0, 6 runs (100 atoms): 299 to 609 s each on 16 vCPUs (AMD EPYC).", "melt and quench of the insulator on the channel with PET-MAD, 10 runs (277 atoms): 697 to 1,964 s each on 16 vCPUs (AMD EPYC, Intel Xeon).", "r²SCAN relaxation of the stack in the DFT code, 10 runs (367 atoms): 498 to 1,715 s each on 16 vCPUs (AMD EPYC, Intel Xeon)."]}